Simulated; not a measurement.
{"formula": "FeSn", "space_group": "C2/m", "property": "magnetic moments under pressure", "method": {"name": "r²SCAN, from cells of slightly less and more volume with the shape and atoms relaxed, at 0 K", "program": "dft", "known_error": "In our tests of r²SCAN on three strongly magnetic metals, the net moment's fall with pressure was within 12% of the measured one in two of them, but three times too small in YFe₂, and in 29 crystals whose d ln m/d ln V was 1 or more, another meta-GGA found no magnetic order in half, and typically differed by a factor of two in the rest."}, "notes": ["The values leave out spin–orbit coupling.", "The remaining notes are on the crystal's structure and ground state.", "r²SCAN puts the magnetic metals Cr, Fe and Co too low in energy beside many of their compounds, so one that has been made can seem unstable, most of all where that element is among its competing phases. r²SCAN puts grey tin, the reference for Sn, about 0.1 eV per atom too far below white tin, the metal (against the real difference in Mehl et al., arXiv:2010.07168). So a metal's formation energy can be about 0.1 eV too high for each Sn atom, as our fit to measured intermetallics also finds, with a wide scatter. That changes its energy above the hull only where elemental Sn is a competing phase.", "r²SCAN can give a metal moments that are too large, or that the real one lacks, and can choose the wrong order."], "caution": "The crystal's structure or ground state is in some doubt; see the notes after the results.", "values": {"log_moment_slope_with_log_volume": 0.83, "hydrostatic_bulk_modulus_GPa": 86.3}, "structure": {"cell": {"a": 12.689, "b": 4.39, "c": 5.307, "beta": 104.91}, "sites": [["Fe", "2a", 0, 0, 0], ["Fe", "2c", 0, 0, 0.5], ["Fe", "4i", 0.2024, 0, 0.3752], ["Sn", "4i", 0.186, 0, 0.8535], ["Sn", "4i", 0.4294, 0, 0.7029]], "relaxed_in": "r²SCAN", "starting_structure": "a guess, made by putting other elements into another crystal's structure, and relaxing or resizing it with learned potentials"}, "ground_state": {"method": "r²SCAN", "program": "dft", "energy_above_hull_meV_per_atom": 139, "magnetic_order": "ferromagnetic"}, "notes_on_the_results": {"notes": ["With 2% less and more volume (steps of 0.02 in ln V), and the shape and atoms relaxed, in the same magnetic order, the pressure changes by +1.82 and −1.64 GPa, which is a bulk modulus of 86.3 GPa. Each 1% of volume changes a by 0.36%, b by 0.38% and c by 0.31%, and the angles too.", "The integral of the spin density's size, which is 1.47 μB per atom, changes by −1.69% when squeezed and by +1.63% when stretched, so d ln m/d ln V is 0.83. The net moment changes by −0.047 and +0.047 μB per formula unit.", "The remaining notes are on the crystal's structure and ground state.", "Another structure of this formula, a measured one (COD 1523159) in space group P6/mmm, lies 71 meV per atom below the crystal."]}, "run_times": {"this_property": ["r²SCAN relaxation in a fixed cell, 9 runs (8 atoms, 588 k-points, spin-polarised): from 28 s (2 steps) to 60 s (3 steps) on 16 vCPUs, summing to 6.1 min."]}}